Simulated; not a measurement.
{"formula": "Rh2ZnIn", "space_group": "Fm-3m", "property": "relaxed structure and formation energy", "method": {"name": "r²SCAN", "program": "dft", "known_error": "On alloys and other crystals with few anions or none in our tests, it missed measured formation enthalpies by 0.05 eV per atom and volumes by 1.5% on average. Its competing phases and elements may have used any of our builds. Put on one zero, their energies agreed within 0.13 meV per atom in nine of ten, but about one magnetic run in fifty ended in another state."}, "notes": ["A learned potential took the relaxation's first steps, and DFT finished it. No distortion of lower symmetry was looked for, except any that an order of spins or orbitals brings, so the crystal may be unstable against one.", "The hull is built from a list of measured and predicted phases of these elements, in the same method. Most of those were relaxed by a learned potential and then loosely by DFT, which in a few left the potential's cell as it was.", "In our tests the cohesive energies of 22 transition metals missed by 0.4 eV per atom on average, and a compound carries its elements' errors in proportion.", "The states at the Fermi level are averaged over about 0.1 eV.", "The formation energy is relative to fcc Rh, hcp Zn and tetragonal In.", "The relaxed crystal is itself among the listed phases, one from the Materials Project."], "values": {"formation_energy_eV_per_atom": -0.507, "energy_above_hull_meV_per_atom": 0, "cohesive_energy_eV_per_atom": 4.2, "band_gap_eV": 0.0, "states_at_fermi_level_per_eV_per_atom": 0.32, "unenhanced_sommerfeld_coefficient_mJ_per_K2_per_mol_of_atoms": 0.75, "density_g_per_cm3": 10.76, "volume_Å3_per_atom": 14.9, "magnetic_order": "none", "dimensions_of_bonding": 3, "is_polar": false, "nearest_neighbours_Å": {"Rh–In": 2.68, "Rh–Zn": 2.68}, "neighbours": {"Rh": "4 In at 2.68 Å, 4 Zn at 2.68 Å and 6 Rh at 3.10 Å", "Zn": "8 Rh at 2.68 Å and 6 In at 3.10 Å", "In": "8 Rh at 2.68 Å and 6 Zn at 3.10 Å"}, "lowest_mixture_of_other_formulas": [{"formula": "Rh3Zn2In", "space_group": "P4/mmm", "share_of_atoms": 0.5, "formation_energy_eV_per_atom": -0.478, "structure_is_from": "Alexandria"}, {"formula": "Rh3ZnIn2", "space_group": "P4/mmm", "share_of_atoms": 0.5, "formation_energy_eV_per_atom": -0.516, "structure_is_from": "Alexandria"}], "energy_above_that_mixture_meV_per_atom": -10}, "structure": {"cell": {"a": 6.201}, "sites": [["Rh", "8c", 0.25, 0.25, 0.25], ["Zn", "4a", 0, 0, 0], ["In", "4b", 0.5, 0.5, 0.5]], "relaxed_in": "r²SCAN", "before_relaxation": {"source": "a calculated one from the Open Quantum Materials Database", "space_group": "Fm-3m", "cell": {"a": 6.275}, "sites": [["Rh", "8c", 0.25, 0.25, 0.25], ["Zn", "4a", 0, 0, 0], ["In", "4b", 0.5, 0.5, 0.5]]}}, "notes_on_the_results": {"notes": ["Another structure of this formula, one from OQMD in space group P4/mmm, lies 3 meV per atom above the crystal, which counts as a tie, and has nearly the same volume.", "No lower state came from starting with parallel spins."]}, "run_times": {"relaxation_and_ground_state": ["The learned potential PET-MAD, first guess at the structure, which DFT may not use (4 atoms): 11 s on 4 vCPUs (AMD EPYC).", "r²SCAN single point, 4 runs (4 atoms): from 3 s (8×8×8 k-mesh, light settings) to 6 s (8×8×8 k-mesh, spin-polarised, light settings) on 4 vCPUs, summing to 20 s.", "r²SCAN relaxation, 2 runs (4 atoms, 4 steps): 6 s (9×9×9 k-mesh) and 12 s (15×15×15 k-mesh) on 4 vCPUs (AMD EPYC).", "r²SCAN single point with band energies (4 atoms, 9×9×9 k-mesh, bands at 132 k-points): 7 s on 4 vCPUs (Intel Xeon).", "Together these used 3.7 vCPU-minutes."]}}